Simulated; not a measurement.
{"material": "amorphous SiO₂/largely crystalline HfO₂ with an oxide layer of 75% Rb and 25% Ta", "family": "dipole layers between amorphous silica and largely crystalline hafnia", "design": {"dopant": "Ta", "codopant": "Rb", "share": 75}, "added_cations_1e14_per_cm2": {"Rb": 5.44, "Ta": 1.81}, "method": "Learned potentials made this structure. NEP89 quenched the two films, and PET-MAD relaxed them, and then, with every mass set to 25 u, melted the middle of the stack at 5000 K, held it at 3200 K for 4.5 ps, cooled it to 1400 K in 9 ps and then to 100 K, and relaxed it. r²SCAN at 500 eV (PAW, Γ point, dipole correction) then relaxed it for up to 12 steps, towards 0.12 eV/Å. Atoms tagged 0 stayed where the potentials put them, and those tagged 2 moved as one body. The undoped stacks' and crystalline oxides' values were calculated beforehand in the DFT code, with the same PAW files. A threshold shift is the vacuum step of a blank, which is the same stack with a layer of HfO₂, less this stack's.", "check_against_measurements": "This method missed its check: for six elements, differences between mean shifts were 0.32 V off, where 0.25 was allowed and predicting no change gives 0.44. That supports a large change's direction, and not its size. The other quantities are unchecked. No measured shift was compared for Rb.", "limits": "There is no silicon channel, gate metal or fixed charge, and the layer was put at the interface by hand. The potentials have no explicit long-range electrostatics. PET-MAD's energies favour large dipoles more than r²SCAN's do, so it probably exaggerates differences between layers. The slab's free faces can set its gap. The melt's height is fixed by an assumed volume for each oxide, which the added thickness mostly repeats.", "note": "This is one small glass. Its step scatters from glass to glass by 0.6 to 1.2 V, depending on the layer, so only the mean of many is a prediction. A state's shares are as the DFT code divides it among the atoms, and another division would give other shares.", "zero_of_the_shifts": "The blank only adds HfO₂ to HfO₂, which should shift nothing, yet its vacuum step lies 0.26 ± 0.05 V from that of the stack with no layer, for an unknown cause. So the zero of these shifts is unsure by about that much, and those from the blank were mostly more negative than the measured ones.", "threshold_shift_of_all_cells_V": {"mean": -1.514, "standard_error": 0.102, "cells": 122, "mean_from_the_stack_with_no_layer": -1.242}, "r2SCAN": {"vacuum_step_hafnia_less_silica_eV": 0.501, "slab_gap_eV": 3.565, "highest_filled_state_shares": {"O": 0.93, "Si": 0.0, "Hf": 0.05, "Rb": 0.02, "Ta": 0.0}, "lowest_empty_state_shares": {"O": 0.71, "Si": 0.23, "Hf": 0.01, "Rb": 0.05, "Ta": 0.0}, "threshold_shift_V": -1.249, "largest_force_left_eV_per_angstrom": 0.097, "dopants": {"Rb": {"effective_coordination_number": 4.88, "oxygen_bond_angstrom": 2.875, "share_of_its_oxygens_on_Si": 0.37, "share_of_its_oxygens_on_Hf": 0.56}, "Ta": {"effective_coordination_number": 4.39, "oxygen_bond_angstrom": 1.921, "share_of_its_oxygens_on_Si": 0.1, "share_of_its_oxygens_on_Hf": 0.7}}, "Si_O_Si_bridges": 45, "oxygens_on_one_Si": 6, "O_O_bonds": 0}, "structure_from_the_learned_potentials": {"cell_angstrom": [10.5, 10.5, 29.0], "elements": "O Si Si O Si Si O O O O O O O O Si Si O Si O O Si O Si O O O O O O O O O Si Si Si Si O Si O O O O O O O O O Si Si Si O O Si O Si Si Si O O Si O Si O O O O O O O O Si O O O O Hf O Hf Hf O O Hf O O Hf O O O O O O O O O Hf O O O O Hf Hf O Hf Hf Hf O O Hf O Hf O O Hf Hf Hf O Hf O Hf Hf O Hf O O O O O O O O O O O O Hf O O Hf O O Hf Hf O O O O O Rb Rb O Ta O O O Rb O Rb Rb Ta Rb", "tags": "0011110101001001111010101000011110000011100111111000010001011110000010012121122121112112222211121212122112222122222112121111111221211112222112121111111111111111", "positions_angstrom": [[3.792, 8.636, 7.447], [7.759, 6.128, 5.714], [9.903, 1.179, 9.265], [7.287, 0.942, 12.626], [0.119, 8.692, 8.756], [2.07, 9.402, 10.93], [2.529, 9.743, 5.518], [4.012, 5.09, 9.617], [0.84, 8.974, 7.321], [9.706, 7.337, 8.786], [9.82, 1.981, 7.849], [0.315, 0.647, 5.829], [1.179, 8.426, 9.962], [5.934, 2.507, 5.423], [5.158, 8.145, 8.188], [7.455, 1.647, 11.215], [2.016, 2.537, 12.262], [3.183, 1.088, 8.91], [6.162, 1.146, 10.275], [5.305, 6.587, 7.806], [10.321, 10.205, 12.987], [7.894, 6.068, 7.325], [4.834, 5.074, 11.026], [7.062, 10.428, 5.378], [6.614, 3.307, 9.079], [6.581, 5.103, 5.266], [7.075, 1.338, 7.575], [5.059, 8.904, 5.14], [7.426, 7.683, 5.305], [5.071, 8.204, 9.792], [5.702, 8.685, 12.286], [8.604, 1.414, 10.147], [7.404, 4.19, 10.168], [0.003, 4.905, 5.852], [1.467, 10.311, 6.602], [2.9, 5.617, 5.647], [6.392, 8.9, 7.445], [5.436, 4.038, 5.731], [4.367, 3.76, 11.822], [3.164, 8.462, 11.647], [10.335, 3.871, 11.714], [0.161, 3.307, 5.699], [8.515, 2.015, 5.526], [6.396, 5.348, 10.695], [1.283, 10.016, 12.165], [0.598, 1.706, 10.217], [3.242, 2.342, 9.963], [0.422, 2.429, 11.758], [6.083, 1.784, 8.763], [7.073, 1.446, 5.957], [10.377, 5.223, 7.451], [4.625, 1.343, 8.155], [3.629, 8.592, 5.811], [8.706, 4.962, 9.564], [6.535, 8.962, 5.806], [9.963, 1.967, 6.229], [4.356, 5.309, 8.07], [4.226, 1.2, 12.368], [9.2, 5.596, 5.131], [3.463, 2.386, 11.588], [2.941, 10.34, 9.919], [4.655, 7.951, 11.346], [9.858, 10.075, 9.028], [1.372, 5.433, 5.179], [4.016, 4.548, 5.06], [2.956, 5.472, 7.272], [5.168, 4.098, 7.346], [2.117, 0.875, 7.676], [10.15, 1.337, 12.711], [3.246, 7.139, 5.239], [9.157, 5.873, 8.304], [7.527, 3.255, 11.479], [4.322, 7.423, 23.94], [2.564, 3.487, 18.364], [0.825, 10.237, 23.895], [6.006, 0.016, 19.79], [4.24, 6.246, 20.065], [0.824, 3.617, 22.406], [4.325, 8.869, 22.418], [9.692, 6.685, 18.365], [6.076, 5.032, 21.924], [2.611, 5.099, 19.752], [6.291, 6.866, 18.757], [4.286, 8.996, 20.284], [4.324, 3.616, 22.408], [4.113, 1.081, 19.898], [4.478, 7.914, 16.563], [6.076, 10.282, 21.934], [0.823, 4.983, 23.88], [7.822, 10.236, 23.895], [7.826, 4.984, 23.881], [2.574, 5.031, 21.924], [7.884, 4.421, 20.142], [0.949, 1.181, 16.868], [2.632, 10.316, 19.869], [7.822, 2.179, 23.936], [5.631, 10.265, 14.933], [7.822, 7.424, 23.939], [6.372, 1.683, 18.921], [6.073, 6.279, 23.51], [5.647, 10.499, 13.047], [4.322, 2.177, 23.939], [0.824, 8.871, 22.421], [0.693, 2.514, 18.436], [5.985, 5.156, 19.708], [2.575, 2.502, 22.123], [9.574, 7.756, 22.129], [7.824, 8.87, 22.419], [9.573, 10.283, 21.939], [4.489, 7.68, 18.557], [6.073, 7.756, 22.128], [2.573, 10.283, 21.936], [9.573, 6.278, 23.511], [9.572, 1.035, 23.52], [2.574, 6.278, 23.51], [0.83, 9.058, 20.302], [9.746, 5.146, 19.742], [0.824, 2.179, 23.935], [9.691, 10.486, 19.707], [6.073, 1.032, 23.517], [2.56, 6.592, 18.271], [0.928, 7.766, 18.678], [0.667, 7.736, 16.457], [5.502, 9.573, 18.123], [0.715, 3.772, 20.23], [5.594, 4.193, 18.022], [7.865, 9.639, 20.131], [9.573, 2.504, 22.125], [4.328, 10.235, 23.892], [2.584, 9.808, 15.457], [4.325, 4.982, 23.881], [10.178, 4.267, 17.826], [0.915, 6.31, 20.162], [1.106, 1.084, 19.808], [4.361, 9.949, 16.432], [9.575, 5.031, 21.923], [6.072, 2.503, 22.124], [7.822, 3.618, 22.406], [2.574, 7.757, 22.128], [4.341, 3.78, 20.311], [4.541, 2.575, 18.512], [2.574, 1.034, 23.518], [4.147, 1.389, 16.957], [0.824, 7.423, 23.939], [1.132, 5.05, 15.446], [10.214, 9.524, 17.988], [4.445, 6.4, 11.837], [8.938, 6.371, 12.794], [1.299, 5.414, 10.181], [0.041, 10.085, 14.664], [10.386, 5.827, 16.482], [9.362, 1.679, 18.818], [2.449, 9.33, 18.088], [9.276, 9.146, 12.533], [2.872, 6.994, 14.644], [8.878, 5.845, 15.528], [7.761, 2.849, 16.809], [2.499, 2.691, 15.08], [0.92, 9.86, 16.315], [7.676, 8.163, 16.766]]}, "structure_after_r2SCAN": {"cell_angstrom": [10.5, 10.5, 29.0], "elements": "O Si Si O Si Si O O O O O O O O Si Si O Si O O Si O Si O O O O O O O O O Si Si Si Si O Si O O O O O O O O O Si Si Si O O Si O Si Si Si O O Si O Si O O O O O O O O Si O O O O Hf O Hf Hf O O Hf O O Hf O O O O O O O O O Hf O O O O Hf Hf O Hf Hf Hf O O Hf O Hf O O Hf Hf Hf O Hf O Hf Hf O Hf O O O O O O O O O O O O Hf O O Hf O O Hf Hf O O O O O Rb Rb O Ta O O O Rb O Rb Rb Ta Rb", "tags": "0011110101001001111010101000011110000011100111111000010001011110000010012121122121112112222211121212122112222122222112121111111221211112222112121111111111111111", "positions_angstrom": [[3.792, 8.636, 7.447], [7.759, 6.128, 5.714], [9.902, 1.182, 9.255], [7.337, 0.924, 12.593], [0.099, 8.717, 8.755], [2.074, 9.48, 10.931], [2.529, 9.743, 5.518], [4.007, 5.127, 9.617], [0.84, 8.974, 7.321], [9.717, 7.341, 8.782], [9.82, 1.981, 7.849], [0.315, 0.647, 5.829], [1.146, 8.526, 9.974], [5.934, 2.507, 5.423], [5.158, 8.145, 8.188], [7.476, 1.657, 11.202], [1.986, 2.686, 12.199], [3.183, 1.116, 8.909], [6.18, 1.138, 10.265], [5.305, 6.587, 7.806], [10.368, 10.344, 12.958], [7.894, 6.068, 7.325], [4.848, 5.125, 11.017], [7.062, 10.428, 5.378], [6.614, 3.313, 9.074], [6.581, 5.103, 5.266], [7.075, 1.338, 7.575], [5.059, 8.904, 5.14], [7.426, 7.683, 5.305], [5.078, 8.229, 9.789], [5.647, 8.762, 12.309], [8.605, 1.462, 10.114], [7.408, 4.196, 10.166], [0.003, 4.905, 5.852], [1.467, 10.311, 6.602], [2.9, 5.617, 5.647], [6.392, 8.9, 7.445], [5.436, 4.038, 5.731], [4.363, 3.823, 11.814], [3.125, 8.456, 11.602], [10.28, 3.929, 11.539], [0.161, 3.307, 5.699], [8.515, 2.015, 5.526], [6.404, 5.371, 10.661], [1.353, 10.165, 12.162], [0.622, 1.694, 10.172], [3.234, 2.393, 9.927], [0.412, 2.514, 11.664], [6.084, 1.788, 8.766], [7.073, 1.446, 5.957], [10.377, 5.223, 7.451], [4.625, 1.343, 8.155], [3.629, 8.592, 5.811], [8.696, 4.968, 9.548], [6.535, 8.962, 5.806], [9.963, 1.967, 6.229], [4.356, 5.309, 8.07], [4.193, 1.285, 12.316], [9.2, 5.596, 5.131], [3.436, 2.472, 11.554], [2.984, 10.363, 9.909], [4.644, 8.004, 11.347], [9.802, 10.086, 8.979], [1.372, 5.433, 5.179], [4.016, 4.548, 5.06], [2.956, 5.472, 7.272], [5.168, 4.098, 7.346], [2.117, 0.875, 7.676], [10.126, 1.452, 12.619], [3.246, 7.139, 5.239], [9.157, 5.873, 8.304], [7.502, 3.263, 11.477], [4.552, 7.843, 23.789], [2.776, 3.925, 18.196], [1.054, 10.657, 23.744], [6.223, 0.436, 19.642], [4.489, 6.642, 19.93], [1.054, 4.037, 22.254], [4.554, 9.289, 22.267], [9.893, 7.09, 18.235], [6.306, 5.452, 21.772], [2.836, 5.518, 19.612], [6.558, 7.239, 18.604], [4.497, 9.399, 20.125], [4.553, 4.037, 22.256], [4.33, 1.495, 19.76], [4.649, 8.301, 16.458], [6.306, 10.702, 21.782], [1.053, 5.403, 23.729], [8.051, 10.657, 23.744], [8.056, 5.404, 23.729], [2.804, 5.451, 21.773], [8.113, 4.8, 19.994], [1.094, 1.613, 16.669], [2.86, 10.72, 19.732], [8.051, 2.599, 23.785], [5.712, 10.547, 14.866], [8.051, 7.844, 23.788], [6.581, 2.082, 18.743], [6.303, 6.699, 23.359], [5.628, 10.614, 13.005], [4.552, 2.597, 23.787], [1.054, 9.291, 22.269], [0.914, 2.93, 18.291], [6.222, 5.532, 19.561], [2.804, 2.922, 21.972], [9.804, 8.176, 21.978], [8.053, 9.29, 22.268], [9.802, 10.703, 21.788], [4.766, 8.055, 18.444], [6.303, 8.176, 21.976], [2.803, 10.704, 21.785], [9.803, 6.698, 23.359], [9.802, 1.456, 23.368], [2.803, 6.699, 23.359], [1.067, 9.473, 20.142], [9.959, 5.549, 19.609], [1.053, 2.599, 23.784], [9.917, 10.916, 19.578], [6.303, 1.452, 23.366], [2.794, 7.027, 18.157], [1.136, 8.157, 18.54], [0.862, 8.104, 16.339], [5.696, 9.975, 17.987], [0.938, 4.183, 20.067], [5.812, 4.589, 17.862], [8.089, 10.076, 19.956], [9.802, 2.924, 21.974], [4.557, 10.655, 23.741], [2.713, 10.207, 15.26], [4.554, 5.403, 23.73], [10.388, 4.681, 17.665], [1.129, 6.72, 20.016], [1.353, 1.502, 19.627], [4.421, 10.326, 16.382], [9.804, 5.451, 21.772], [6.302, 2.924, 21.973], [8.052, 4.038, 22.255], [2.804, 8.177, 21.977], [4.564, 4.186, 20.148], [4.747, 2.979, 18.369], [2.803, 1.454, 23.367], [4.303, 1.797, 16.818], [1.053, 7.843, 23.788], [1.209, 5.468, 15.218], [10.409, 9.934, 17.854], [4.48, 6.45, 11.832], [8.838, 6.581, 12.76], [1.35, 5.675, 10.464], [0.07, 10.337, 14.612], [10.522, 6.242, 16.338], [9.587, 2.114, 18.704], [2.625, 9.815, 17.881], [9.392, 9.233, 12.472], [3.073, 7.318, 14.611], [8.98, 6.288, 15.441], [7.992, 3.281, 16.693], [2.703, 3.174, 14.999], [1.088, 10.273, 16.207], [7.896, 8.677, 16.65]]}, "run_times": ["melt and quench of 2 cells with the learned potential PET-MAD, 64 runs (160 atoms): 2,483 to 6,581 s each on 4 vCPUs (AMD EPYC, Intel Xeon).", "r²SCAN relaxation, 122 runs (160 atoms): 119 to 1,539 s each on 16 vCPUs (AMD EPYC, Intel Xeon).", "HSE06 single point, 3 runs (160 atoms): 380 to 467 s each on 16 vCPUs (AMD EPYC)."]}